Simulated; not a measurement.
{"series": "The hops that limit the travel of guests with a vacancy of Zn in zinc-blende ZnS, at the charge 0", "what_changes": "the guest", "about": "These values are gathered from the members' own records, and the series may have further members that aren't given here. A pair of members is compared in the methods that have both. The methods disagree on it if two put it in opposite orders, each by more than any stated margin, and it's otherwise too close to tell if one is within that margin. Signs are counted likewise. A percentage is null where the mean size is within the margin. Agreement between methods doesn't show that they're right.", "quantities": [{"quantity": "the migration volume, in Å³", "methods_and_checks": ["Plane-wave PAW DFT, from supercells' stresses, with each method on its own lattice. This kind missed its check against measurements. The main methods missed five measured migration volumes, all small, by 93% of their mean size on average. Only one was in a host with a gap, germanium, where r²SCAN has the right sign but over twice the size. No saddle's anisotropy was checked. A migration volume can depend on the supercell's size, mostly in oxides and Ge. In r²SCAN a larger supercell changed 13 of 77 migration volumes by over 10% and 0.5 Å³, with a median of 19% among those. Ten of them were among the 32 in oxides, and two among the five in Ge."], "members": [{"member": "Si on a site of Zn paired with a vacancy of Zn", "note": "The atom that moves most is Si.", "r²SCAN": -7.2, "HSE06": -9.1, "PBEsol": -4.2}, {"member": "Sn on a site of Zn paired with a vacancy of Zn", "note": "The atom that moves most is Zn.", "r²SCAN": 4.3, "HSE06": 4.9, "PBEsol": 3.7}, {"member": "Ti on a site of Zn paired with a vacancy of Zn", "note": "The atom that moves most is Zn.", "r²SCAN": 4.3, "HSE06": 4.8, "PBEsol": 3.2}], "agreement": {"margin": 0.7, "all methods": {"on_each_member's_sign": {"agree": 3, "disagree": 0}, "on_each_pair's_order": {"agree": 2, "disagree": 0, "too_close_to_tell": 1}}, "HSE06 against r²SCAN": {"on_each_member's_sign": {"agree": 3, "disagree": 0}, "on_each_pair's_order": {"agree": 2, "disagree": 0, "too_close_to_tell": 1}, "mean_difference": -0.267, "mean_absolute_difference_as_percent_of_the_mean_size": 19.0, "mean_absolute_difference_in_changes_between_members_as_percent_of_their_mean_size": 21.7}, "PBEsol against r²SCAN": {"on_each_member's_sign": {"agree": 3, "disagree": 0}, "on_each_pair's_order": {"agree": 2, "disagree": 0, "too_close_to_tell": 1}, "mean_difference": 0.433, "mean_absolute_difference_as_percent_of_the_mean_size": 29.7, "mean_absolute_difference_in_changes_between_members_as_percent_of_their_mean_size": 35.7}}}]}